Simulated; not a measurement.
{"formula": "Cs3Bi7Se12", "space_group": "Cm", "property": "refractive index and optical absorption", "method": {"name": "r²SCAN with spin–orbit coupling, by independent particles, with the shift that would give HSE06's gap without the coupling, and without excitons, local fields or phonons", "program": "dft", "known_error": "In our tests it missed 15 measured gaps of compounds of Tl, Pb or Bi by 0.4 eV on average, mostly too low, and eight refractive indices were 4% too high."}, "notes": ["Each transition is smeared by 0.1 eV, which limits how well an onset is placed.", "The remaining notes are on the crystal's structure and ground state.", "The ground state's band edges weren't searched for again with spin–orbit coupling, so its gap with that may be too wide. The ground state's two gaps alone don't show whether spin–orbit coupling has inverted the bands.", "Without spin–orbit coupling, the gap in r²SCAN+rVV10 of a compound of Pb, Bi or Po can be far wider than the real one, as it is in PbTe and Bi₂Te₃.", "With spin–orbit coupling a gap in r²SCAN+rVV10 is usually too narrow, unless the bands are inverted, so it needn't be nearer the real one than the gap without."], "caution": "Some of these results are doubtful; see the notes after them.", "values": {"refractive_index_at_long_wavelengths": 3.66, "electronic_permittivity": 13.4, "refractive_index_at_589_nm": 4.43, "refractive_index_at_589_nm_by_polarisation": {"at 3° from c": 4.14, "along b": 4.57, "nearly perpendicular to the bc plane": 4.57}, "birefringence_at_long_wavelengths": 0.367, "birefringence_at_589_nm": 0.434, "abbe_number": null, "onset_of_direct_absorption_at_1_per_μm_eV": 0.79, "onset_above_band_gap_eV": 0.21, "onset_of_direct_absorption_at_10_per_μm_eV": 1.62, "direct_absorption_at_589_nm_per_μm": 38, "efficiency_of_an_ideal_solar_cell_0.5_μm_thick_by_direct_absorption_percent": 15.7}, "structure": {"cell": {"a": 27.339, "b": 4.199, "c": 13.262, "beta": 107.61}, "sites": [["Cs", "2a", 0, 0, 0], ["Cs", "2a", 0.2717, 0, 0.7462], ["Cs", "2a", 0.6141, 0, 0.3116], ["Bi", "2a", 0.1384, 0, 0.8854], ["Bi", "2a", 0.3207, 0, 0.4031], ["Bi", "2a", 0.3607, 0, 0.0935], ["Bi", "2a", 0.5544, 0, 0.6238], ["Bi", "2a", 0.7269, 0, 0.1418], ["Bi", "2a", 0.9163, 0, 0.6621], ["Bi", "2a", 0.9613, 0, 0.3578], ["Se", "2a", 0.0325, 0, 0.7569], ["Se", "2a", 0.0661, 0, 0.4746], ["Se", "2a", 0.2163, 0, 0.2927], ["Se", "2a", 0.2468, 0, 1.0058], ["Se", "2a", 0.4087, 0, 0.7932], ["Se", "2a", 0.44, 0, 0.4991], ["Se", "2a", 0.4715, 0, 0.2104], ["Se", "2a", 0.6194, 0, 0.0297], ["Se", "2a", 0.659, 0, 0.7477], ["Se", "2a", 0.8093, 0, 0.5466], ["Se", "2a", 0.8415, 0, 0.2596], ["Se", "2a", 0.8654, 0, 0.9599]], "relaxed_in": "r²SCAN+rVV10", "starting_structure": "a measured one from the Crystallography Open Database"}, "ground_state": {"method": "r²SCAN+rVV10", "program": "dft", "energy_above_hull_meV_per_atom": 3, "magnetic_order": "none"}, "notes_on_the_results": {"notes": ["Every transition is moved up by 0.20 eV, which without the coupling would make the least direct gap 1.14 eV, as in HSE06. The coupling narrows r²SCAN's least direct gap by 0.55 eV, to 0.38 eV, which the shift makes 0.58 eV. It narrows r²SCAN's band gap by 0.55 eV, and the same change turns the 1.14 eV in HSE06 into 0.58 eV.", "Some polarisation reaches 1 per μm at 0.73 eV, and at 1.11 eV all of them do, a spread of 0.38 eV. The first polarisation lies along b and the last at 9° from a, 90° apart. In between, the strongest absorption falls back to 1.6 per μm, at 0.98 eV.", "Up to 8 eV, the mean ε₂, smoothed by 0.1 eV, has a peak of 16 at 2.8 eV.", "Light of 589 nm lies above the direct gap, so the index there is the real part of a complex one, which we haven't tested and which can change fast with the wavelength. The mean index doesn't rise from 656 nm to 486, where it is 4.57 and 3.84, so it has no Abbe number.", "Sunlight (AM1.5G) offers 63.1 mA/cm² above the band gap of 0.58 eV, of which a film 500 nm thick on a mirror, with no reflection at its front, absorbs 54.7. With only the radiative loss of a perfect absorber with that gap, a film's efficiency would be 15.7%.", "Without the coupling, by the same functional and shift, absorption would reach 1 per μm at 1.54 eV, which is 0.40 eV above its band gap of 1.14 eV; the spread between polarisations would be 0.46 eV; at 589 nm the absorption would be 6.6 per μm and the index 4.38; a film's efficiency would be 24.2%.", "The coupling could be strong enough here to have inverted the bands, which this crystal's symmetry wouldn't show. If it has, this isn't an ordinary insulator's spectrum."]}, "run_times": {"this_property": ["r²SCAN single point (22 atoms, 20 k-points): 51 s on 4 vCPUs (AMD EPYC).", "r²SCAN single point (22 atoms, 60 k-points): 26 s on 16 vCPUs (AMD EPYC).", "r²SCAN single point with band energies, 2 runs (22 atoms, 40 k-points): 30 s (bands at 17 k-points) and 60 s (bands at 69 k-points) on 16 vCPUs (AMD EPYC).", "HSE06 single point with band energies (22 atoms, 20 k-points, bands at 3 k-points): 1.9 min on 32 vCPUs (AMD EPYC).", "r²SCAN+SOC single point with band energies (22 atoms, 40 k-points, with a search for the band edges over many further k-points): 1.8 min on 16 vCPUs (AMD EPYC).", "r²SCAN+SOC ground state and band symmetries (22 atoms, 72 k-points): 16 min on 16 vCPUs (AMD EPYC).", "r²SCAN+SOC single point with independent-particle optics (22 atoms, 40 k-points, 320-point k-mesh for the optics, 574 bands): 25 min on 16 vCPUs (AMD EPYC).", "r²SCAN single point with independent-particle optics, 2 runs (22 atoms, 287 bands): 1.9 min (60 k-points, k·p interpolation between the k-points) and 4.5 min (40 k-points, 320-point k-mesh for the optics) on 16 vCPUs (AMD EPYC).", "Together these used 15 vCPU-hours."]}}